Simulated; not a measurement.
{"formula": "ZrTi3Rh6", "space_group": "P2_1/m", "property": "relaxed structure and formation energy", "method": {"name": "r²SCAN", "program": "dft", "known_error": "On alloys and other crystals with few anions or none in our tests, it missed measured formation enthalpies by 0.05 eV per atom and volumes by 1.5% on average. Its competing phases and elements may have used any of our builds. Put on one zero, their energies agreed within 0.13 meV per atom in nine of ten, but about one magnetic run in fifty ended in another state."}, "notes": ["A learned potential took the relaxation's first steps, and DFT finished it. No distortion of lower symmetry was looked for, except any that an order of spins or orbitals brings, so the crystal may be unstable against one.", "The hull is built from a list of measured and predicted phases of these elements, in the same method. Most of those were relaxed by a learned potential and then loosely by DFT, which in a few left the potential's cell as it was.", "In our tests the cohesive energies of 22 transition metals missed by 0.4 eV per atom on average, and a compound carries its elements' errors in proportion.", "The states at the Fermi level are averaged over about 0.1 eV.", "A label such as Ti1 counts that element's sites, in the structure's order.", "The formation energy is relative to ω-Zr (lower in r²SCAN than its usual form), ω-Ti (lower in r²SCAN than its usual form) and fcc Rh.", "Our list of phases has no other structure of this formula, so none was compared."], "values": {"formation_energy_eV_per_atom": -0.838, "energy_above_hull_meV_per_atom": 20, "cohesive_energy_eV_per_atom": 6.08, "band_gap_eV": 0.0, "states_at_fermi_level_per_eV_per_atom": 0.55, "unenhanced_sommerfeld_coefficient_mJ_per_K2_per_mol_of_atoms": 1.3, "density_g_per_cm3": 9.43, "volume_Å3_per_atom": 15.01, "magnetic_order": "none", "dimensions_of_bonding": 3, "is_polar": false, "nearest_neighbours_Å": {"Ti–Rh": 2.47, "Zr–Rh": 2.72}, "neighbours": {"Zr": "10 Rh at 2.72 to 3.20 Å, 2 Zr at 3.25 Å and 3 Ti (1 at 3.51, 1 at 3.52 and 1 at 3.55 Å)", "Ti1": "10 Rh at 2.58 to 2.89 Å and 2 Ti at 3.04 Å", "Ti2": "8 Rh at 2.53 to 2.74 Å, 4 Ti at 3.03 Å and 1 Zr at 3.52 Å [1 more Rh at 3.49 Å]", "Ti3": "8 Rh at 2.47 to 2.78 Å and 4 Ti (2 at 3.03 and 2 at 3.04 Å)", "Rh1": "4 Ti (3 at 2.56 and 1 at 2.89 Å), 6 Rh at 2.81 to 3.12 Å and 3 Zr (2 at 2.87 and 1 at 3.20 Å)", "Rh2": "5 Ti (2 at 2.53, 2 at 2.60 and 1 at 2.67 Å), 1 Zr at 2.79 Å and 7 Rh at 2.87 to 3.03 Å", "Rh3": "7 Ti at 2.59 to 2.82 Å and 6 Rh at 2.81 to 3.12 Å", "Rh4": "4 Ti (2 at 2.56, 1 at 2.74 and 1 at 2.78 Å), 6 Rh at 2.83 to 3.03 Å and 3 Zr (2 at 2.85 and 1 at 2.93 Å)", "Rh5": "2 Ti at 2.66 Å, 8 Rh at 2.70 to 2.88 Å and 2 Zr at 2.72 Å [cuboctahedron]", "Rh6": "4 Ti (1 at 2.47, 1 at 2.58 and 2 at 2.71 Å), 7 Rh at 2.70 to 2.88 Å and 1 Zr at 2.74 Å [cuboctahedron]"}, "lowest_mixture_of_other_formulas": [{"formula": "Ti3Rh4", "space_group": "P-1", "share_of_atoms": 0.467, "formation_energy_eV_per_atom": -0.841, "structure_is_from": "our own calculations"}, {"formula": "Zr2TiRh5", "space_group": "Pbam", "share_of_atoms": 0.4, "formation_energy_eV_per_atom": -0.885, "structure_is_by_analogy": true}, {"formula": "Ti3Rh5", "space_group": "Pbam", "share_of_atoms": 0.133, "formation_energy_eV_per_atom": -0.838, "structure_is_from": "the Materials Project"}], "energy_above_that_mixture_meV_per_atom": 20}, "structure": {"cell": {"a": 8.129, "b": 4.091, "c": 9.083, "beta": 96.48}, "sites": [["Zr", "2e", 0.0603, 0.25, 0.3776], ["Ti", "2e", 0.2443, 0.25, 0.0466], ["Ti", "2e", 0.4404, 0.25, 0.6049], ["Ti", "2e", 0.6603, 0.25, 0.1762], ["Rh", "2e", 0.1724, 0.25, 0.7273], ["Rh", "2e", 0.3887, 0.25, 0.3169], ["Rh", "2e", 0.5286, 0.25, 0.8946], ["Rh", "2e", 0.7332, 0.25, 0.483], ["Rh", "2e", 0.8411, 0.25, 0.7901], ["Rh", "2e", 0.9348, 0.25, 0.0851]], "relaxed_in": "r²SCAN", "before_relaxation": {"source": "a calculated one from the Alexandria database", "space_group": "P2_1/m", "cell": {"a": 8.209, "b": 4.116, "c": 9.13, "beta": 96.34}, "sites": [["Zr", "2e", 0.0607, 0.25, 0.3792], ["Ti", "2e", 0.2452, 0.25, 0.0456], ["Ti", "2e", 0.4405, 0.25, 0.6047], ["Ti", "2e", 0.6609, 0.25, 0.176], ["Rh", "2e", 0.1713, 0.25, 0.7263], ["Rh", "2e", 0.3889, 0.25, 0.3168], ["Rh", "2e", 0.528, 0.25, 0.8946], ["Rh", "2e", 0.7334, 0.25, 0.4829], ["Rh", "2e", 0.84, 0.25, 0.7907], ["Rh", "2e", 0.9362, 0.25, 0.0861]]}}, "notes_on_the_results": {"notes": ["No lower state came from starting with parallel or opposed spins."]}, "run_times": {"relaxation_and_ground_state": ["The learned potential PET-MAD, first guess at the structure, which DFT may not use (20 atoms): 10 s on 4 vCPUs (AMD EPYC).", "r²SCAN single point (20 atoms, 36 k-points, spin-polarised): 59 s on 4 vCPUs (Intel Xeon).", "r²SCAN single point, 13 runs: from 7 s (20 atoms, 120 k-points, light settings) to 86 s (40 atoms, 54 k-points, spin-polarised, light settings) on 16 vCPUs, summing to 6.7 min.", "r²SCAN relaxation (20 atoms, 140 k-points, 6 steps): 38 s on 16 vCPUs (Intel Xeon).", "r²SCAN single point with band energies (20 atoms, 150 k-points, bands at 222 k-points): 22 s on 16 vCPUs (AMD EPYC).", "Together these used 2.1 vCPU-hours."]}}